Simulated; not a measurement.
{"formula": "Cs2Ba2(CO3)3", "space_group": "I2_13", "property": "lattice thermal conductivity", "of": {"temperature_K": 600}, "method": {"name": "the phonons' Boltzmann equation with three-phonon, four-phonon and isotope scattering, and wave-like tunnelling between branches, on forces from r²SCAN", "program": "The DFT code, phono3py 4.13 and FourPhonon 1.3, with our own scripts for the force constants", "known_error": "In our tests near 300 K, some in PBEsol, crystals that were too anharmonic for this method or had imaginary modes came out at 0.3 to 4 times the measured value."}, "notes": ["The crystal is taken as perfectly ordered, and any mixing of its elements on one kind of site, as in a solid solution, would usually lower the conductivity, and greatly if their masses differ widely.", "An element's sites are numbered in the order in which the structure lists them.", "Wavevectors q are in the reciprocal axes of the conventional cell.", "The remaining notes are on the crystal's structure and ground state.", "The gap in r²SCAN is typically 20 to 30% too narrow, by our tests."], "caution": "Some of these results are doubtful; see the notes after them.", "structure": {"cell": {"a": 10.364}, "sites": [["Cs", "8a", 0.0594, 0.0594, 0.0594], ["Ba", "8a", 0.2902, 0.2902, 0.2902], ["C", "12b", 0.4103, 0, 0.25], ["O", "12b", 0.2851, 0, 0.25], ["O", "24c", 0.0283, 0.1065, 0.7672]], "relaxed_in": "r²SCAN", "starting_structure": "a calculated one from the Materials Project"}, "values": {"conductivity_W_per_m_K": null}, "ground_state": {"method": "r²SCAN", "program": "dft", "energy_above_hull_meV_per_atom": 0, "magnetic_order": "none"}, "notes_on_the_results": {"notes": ["The conductivity isn't settled, since the calculation gives its phonons a mean width of 55.4% of their frequencies, counting none as over 100%, which is too wide for the method, whose limit is 8%. That width may be the method's error, since the crystal has stiff bonds, with phonons up to 1484 cm⁻¹, and where such bonds swing, as in a molecular ion, this method can overstate four-phonon scattering. Without four-phonon scattering, whose calculated rates are unsure once they are so high, the mean width would be 7.6%. The fitted force constants give no imaginary phonon.", "The solution itself came to 0.68 W/(m K), as a mean over directions. That and the figures below may be far off, and count as no values. In our tests, crystals that were too anharmonic mostly came out at 0.4 to 0.9 times their measured conductivities, but CuI at 4 times. The force constants were fitted to the forces in 46 randomly displaced supercells, with Born charges found by perturbation theory with r²SCAN.", "The heat capacity is 2.03 MJ/(m³ K). In displacements as large as classical thermal motion's, the cubic forces are 19% of the harmonic ones. The strongest bonds set that figure, which says little of a loosely held atom. Over all the modes, most of which carry little heat, the phonons' widths are on average 55.4% of their frequencies, and would be 7.6% without four-phonon scattering. Four-phonon collisions make 71% of the scattering of those that carry the heat.", "Half of the heat is carried by phonons below 23 cm⁻¹, and nine tenths below 81, in a spectrum that reaches 1484 and whose widest gap runs from 241 to 687. Half is carried by free paths of over 0.91 nm, in modes that hold 0.35% of the heat capacity. Half is carried by phonons that are faster than 1.6 km/s, and half by those that live longer than 0.61 ps. These medians follow whichever modes still carry the heat, so more scattering can raise them.", "By frequency, in steps of 20 cm⁻¹ from zero, the shares of the heat are 21, 52, 10, 7, 2, 1, 0, 0, 1 and 1%, with 5% above 200. By branch, counted from the lowest at each wavevector, the first 6 carry 32, 37, 5, 1, 1 and 4%, and the other 90 together 21%.", "These are the 8 modes with the largest shares of the heat on this mesh of 125 wavevectors, each with its number of equivalent wavevectors, its frequency, speed and lifetime, and their joint share: branch 2 at q = (1/5, 1/5, 0), ×12, 21 cm⁻¹, 2.1 km/s, 1.6 ps, 23.5%; branch 1 at q = (1/5, 1/5, 0), ×12, 15 cm⁻¹, 1.6 km/s, 2.7 ps, 21.4%; branch 2 at q = (2/5, 1/5, 1/5), ×24, 31 cm⁻¹, 1.8 km/s, 0.47 ps, 6.8%; branch 1 at q = (2/5, 1/5, 1/5), ×24, 28 cm⁻¹, 1.6 km/s, 0.39 ps, 4.6%; branch 6 at q = (2/5, 0, 0), ×6, 49 cm⁻¹, 2.7 km/s, 0.36 ps, 3.5%; branch 3 at q = (1/5, 1/5, 0), ×12, 33 cm⁻¹, 3.0 km/s, 0.11 ps, 3.0%; branch 1 at q = (2/5, 2/5, 0), ×12, 28 cm⁻¹, 1.3 km/s, 0.69 ps, 2.6%; branch 2 at q = (3/5, 0, 1/5), ×12, 34 cm⁻¹, 1.5 km/s, 0.43 ps, 2.1%. The modes nearest Γ also stand for the longer waves that the mesh misses, so their shares, and those of the lowest frequencies, depend on the mesh. The four-phonon rates are sampled at random, so the lifetime and share of a mode that is scattered mostly that way can be far off.", "It would be 25% higher without four-phonon scattering, the same with one isotope of each element, and the same by relaxation times, which treat every collision as resisting the flow. Tunnelling between modes gives 94% of it, or 0.64 W/(m K), which is left out of the shares of the heat above. In grains of 100 nm, whose walls scatter every phonon, it is 0.68 W/(m K), or 100% as much. That includes 0.64 W/(m K) of tunnelling, which was calculated again with the walls' scattering added to the modes' widths. Of the heat in those grains, tunnelling aside, half is carried below 25 cm⁻¹ and nine tenths below 84, and the lowest three branches carry 73%. Tunnelling isn't calculated again for the mean values without four-phonon scattering and with one isotope of each element, but is held at 0.64 W/(m K).", "By the fitted force constants, the lowest optical mode at Γ is 36 cm⁻¹, with 78% of its kinetic energy on Cs and 17% on O (13% on O2); and the lowest mode of the waves that double the cell, at H, is 30 cm⁻¹, with 68% of its kinetic energy on Cs and 19% on O (17% on O2). Under 40 cm⁻¹ the fit can be off by tens of cm⁻¹, and can hide a weak instability. A mode can be low because its atoms are heavy, so these shares needn't show which atom is held most loosely.", "At 600 K its phonons are strongly damped. Heat then also shifts their frequencies, which is left out, and can change the value by a third or more. The widths and the four-phonon share may be too high, and the conductivity too low, since the crystal has stiff bonds, with phonons up to 1484 cm⁻¹, and where such bonds swing, as in a molecular ion, this method can overstate four-phonon scattering.", "A separate calculation of its harmonic spectrum, by frozen waves, found no imaginary mode at its own wavevectors."]}, "run_times": {"this_property": ["Drawing of randomly displaced supercells: 3 s on 4 vCPUs (Intel Xeon).", "r²SCAN single point, 50 runs: from 10 s (160 atoms, 1 k-point) to 41 s (160 atoms, 4 k-points) on 16 vCPUs (AMD EPYC), summing to 16 min.", "r²SCAN DFPT permittivity and Born charges with their ground state (32 atoms, 3×3×3 k-mesh, further k-points of its own for the field's response): 17 s on 16 vCPUs (AMD EPYC).", "phono3py and FourPhonon, phonon Boltzmann transport with three-phonon scattering and randomly sampled four-phonon processes, after a fit of force constants to given forces (32 atoms, 125 three-phonon q-points): 1.9 min on 16 vCPUs (AMD EPYC).", "Together these used 4.8 vCPU-hours."]}}